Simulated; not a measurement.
{"formula": "ErY3S6", "space_group": "R-3", "property": "band gap", "method": {"name": "HSE06, without phonons or spin–orbit coupling", "program": "our DFT code", "known_error": "In our tests on six semiconductors with 4f electrons in the core, HSE06's gap was narrower than the measured one, mostly an edge of absorption, by 0.35 eV on average and by up to 0.6."}, "notes": ["HSE06's band edges were sought on its k-mesh, at points where the ground state's bands lie at or near their edges, and where its own levels pointed to a narrower gap. So a place that symmetry doesn't fix is usually taken from those bands, and is only rough.", "Real 4f levels can lie within the gap, and absorb light below it.", "Coordinates of k are in the reciprocal axes of the conventional cell.", "The remaining notes are on the crystal's structure and ground state.", "Er is calculated as trivalent, with its 4f electrons held in the core, so their moment and levels are left out. Its PAW file is pslibrary's, regenerated with an added f projector that was set by agreement with VASP."], "caution": "The crystal's structure or ground state is in some doubt; see the notes after the results.", "values": {"band_gap_eV": 3.62, "gap_type": "indirect, but nearly direct", "valence_top_at": "Γ", "conduction_bottom_at": "near k = (0.39, −0.22, 0.11)", "least_direct_gap_eV": 3.64, "least_direct_gap_at": "Γ"}, "structure": {"cell": {"a": 11.376, "c": 13.532}, "sites": [["Er", "3a", 0, 0, 0], ["Er", "3b", 0, 0, 0.5], ["Y", "18f", 0.0501, 0.2706, 0.2025], ["S", "18f", 0.0193, 0.2109, 0.3973], ["S", "18f", 0.0311, 0.1933, 0.8761]], "relaxed_in": "r²SCAN+rVV10", "starting_structure": "a calculated one from the Alexandria database"}, "ground_state": {"method": "r²SCAN+rVV10", "program": "our DFT code", "energy_above_hull_meV_per_atom": 36, "band_gap_eV": 3.0, "magnetic_order_without_4f_moments": "none"}, "notes_on_the_results": {"notes": ["At their nearest, the two edges' k-points lie 0.22 Å⁻¹ apart.", "The remaining notes are on the crystal's structure and ground state.", "Another structure of this formula, one built by analogy with a form of CeY₃S₆, in space group P2_1/m, lies 16 meV per atom below the crystal."]}, "run_times": {"this_property": ["Our DFT code, HSE06 single point with band energies (20 atoms, 3×3×3 k-mesh, bands at 4 k-points): 4.5 min on 16 vCPUs (Intel Xeon)."]}}